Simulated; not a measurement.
{"formula": "Ni3Cu2", "space_group": "R-3m", "property": "magnetic ground state among collinear orders", "method": {"name": "r²SCAN", "program": "dft", "known_error": "On metals of V to Ni other than oxides and halides in our tests, it told rightly whether a magnet has a net moment or is an antiferromagnet in 82 of 96, made strong magnets' net moments 14% too large on average, and gave moments to 13 of 22 that have no magnetic order."}, "notes": ["The moments are spins alone, and a site's is that within a sphere whose radius is about 0.4 of its atom's shortest bond.", "A label such as Ni1 counts that element's sites, in the structure's order.", "r²SCAN can give a metal moments that are too large, or that the real one lacks, and can choose the wrong order."], "caution": "Some of these results are doubtful; see the notes after them.", "values": {"magnetic_order": "antiferromagnetic", "kind_of_order_is_decided_in_this_method": false, "net_moment_μB_per_formula_unit": 0.0, "site_moments_μB": {"Ni1": [0.8, -0.8], "Ni2": [0.68, -0.68]}, "list_of_orders": [{"order": "the ground state's order (spins opposed in none of the Ni1–Ni2 pairs at 2.45 Å and all of the Ni2–Ni2 pairs at 6.20 Å)", "energy_meV_per_magnetic_atom": -1.2}, {"order": "parallel spins", "energy_meV_per_magnetic_atom": 0}, {"order": "spins opposed in 1/6 of the Ni1–Ni2 pairs at 2.45 Å and half of the Ni2–Ni2 pairs at 6.20 Å (0.4 to 0.7 μB on Ni)", "energy_meV_per_magnetic_atom": 50}, {"order": "spins opposed in all of the Ni1–Ni2 pairs at 2.45 Å and none of the Ni2–Ni2 pairs at 6.20 Å (0.5 μB on Ni)", "energy_meV_per_magnetic_atom": 67}]}, "structure": {"cell": {"a": 2.482, "c": 30.509}, "sites": [["Ni", "3a", 0, 0, 0], ["Ni", "6c", 0, 0, 0.3984], ["Cu", "6c", 0, 0, 0.2009]], "relaxed_in": "r²SCAN", "starting_structure": "a calculated one from the Alexandria database"}, "ground_state": {"method": "r²SCAN", "program": "dft", "energy_above_hull_meV_per_atom": 20}, "notes_on_the_results": {"notes": ["By their coarse meshes of k-points, the list's energies can be several meV off.", "The magnetic order is undecided, since the lowest states are too close to rank with confidence. One of them has a net moment of 1.9 μB per formula unit, and the values are for another. Spins are parallel out to 6.07 Å, and opposed in all of the Ni2–Ni2 pairs at 6.20 Å and in none at 6.52 Å. The spins form (001) layers 2.0 to 6.2 Å apart, three up and three down.", "This is the lowest state found from 11 collinear starts. The list's distances and energies, per Ni, are from rougher runs with fewer k-points, on the structure relaxed from parallel spins. With the full k-points, and relaxed only where that promised a gain, this state lies 1.6 meV per Ni below parallel spins. The list leaves out further states, from +67 up."]}}